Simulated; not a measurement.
{"formula": "Pt5InSi", "space_group": "P4/mmm", "property": "electron–phonon coupling and superconductivity", "method": {"name": "Harmonic phonons and their coupling to the electrons by linear response in PBEsol, with spin–orbit coupling, and then the isotropic Eliashberg equations, with an assumed μ* of 0.13, the conventional value (arXiv:cond-mat/9604124), which we take at the phonons' root mean square energy", "program": "dft", "known_error": "In our tests on 11 heavy superconductors it gave 0.4 to 3.4 times the measured transition temperatures, and typically 0.8 times."}, "notes": ["The mesh of phonons stands for a supercell 12 Å wide. The electrons' smearing of 0.4 eV, with which the phonons were calculated, can hide a weak charge-density wave. For the sums over the Fermi surface, the phonons and their coupling were interpolated onto a much denser mesh.", "A transition temperature of zero means that none was found down to 0.1 K.", "It's in PBEsol since the DFT code's linear response in r²SCAN doesn't take spin–orbit coupling."], "caution": "Some of these results are doubtful; see the notes after them.", "values": {"electron_phonon_coupling_lambda": 0.3, "lambda_by_the_element_that_moves": {"Pt": 0.25, "In": 0.03, "Si": 0.02}, "three_lowest_branches_share_of_lambda_percent": 31, "most_strongly_coupled_share_of_the_zone_that_gives_half_of_lambda_percent": 39, "superconducting_temperature_K": 0.0, "superconducting_temperature_at_other_mu_star_K": {"0.10": 0, "0.16": 0}, "superconducting_temperature_anisotropic_K": 0.0, "sommerfeld_coefficient_with_phonon_enhancement_mJ_per_K2_per_mol_of_formula_units": 11, "states_of_both_spins_at_fermi_level_per_eV_per_atom": 0.51, "plasma_energy_eV": 3.8, "root_mean_square_fermi_speed_1e6_m_per_s": 0.42, "coupling_weighted_logarithmic_mean_phonon_energy_meV": 11, "coupling_weighted_root_mean_square_phonon_energy_meV": 15, "lambda_times_mean_square_phonon_energy_meV2": 68, "phonon_energy_below_which_half_of_lambda_lies_meV": 10, "highest_phonon_energy_meV": 46}, "structure": {"cell": {"a": 3.96, "c": 7.093}, "sites": [["Pt", "1a", 0, 0, 0], ["Pt", "4i", 0, 0.5, 0.2969], ["In", "1c", 0.5, 0.5, 0], ["Si", "1b", 0, 0, 0.5]], "relaxed_in": "r²SCAN", "starting_structure": "a calculated one from the Materials Project"}, "ground_state": {"method": "r²SCAN", "program": "dft", "energy_above_hull_meV_per_atom": 0, "magnetic_order": "none"}, "notes_on_the_results": {"notes": ["The values aren't for the structure given, but for the one to which it relaxes again in PBEsol without spin–orbit coupling, where its volume is 1.3% smaller.", "The density of states is averaged over much less than 0.1 eV, and a mean over that range differs from it.", "With an eighth of the points on the mesh for the Fermi surface, λ comes out within 1%. The full mesh's density of states is within 3% of the converged one. The phonons' own mesh wasn't refined. At q = (0.5, 0, 0), q = (0.5, 0, 0.5), q = (0.5, 0.5, 0) and q = (0.5, 0.5, 0.5) in the reciprocal axes of the cell that is given, where a distortion would double the primitive cell, the phonons are merely interpolated, so an instability there could be missed."]}, "run_times": {"this_property": ["PBEsol single point, 2 runs (7 atoms): 6 s (96 k-points) and 10 s (810 k-points) on 4 vCPUs (AMD EPYC).", "PBEsol relaxation (7 atoms, 384 k-points, 5 steps): 14 s on 4 vCPUs (AMD EPYC).", "PBEsol+SOC DFPT electron–phonon coupling with its ground state, Boltzmann resistivity and Eliashberg equations (7 atoms, 486 k-points, 18-point q-mesh, 9,216-point fine k- and q-mesh): 2.2 h on 60 vCPUs (Intel Xeon).", "Together these used 130 vCPU-hours."]}}